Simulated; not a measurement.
{"formula": "KH3Se2O6", "space_group": "Pbcn", "property": "the gap and the moments in a hybrid functional", "method": {"name": "a hybrid functional, starting from the crystal as relaxed in r²SCAN+rVV10", "program": "dft", "settings": {"hybrid": "B3LYP"}, "run_in": "B3LYP", "as_run": ["The DFT code calculated the crystal as relaxed in r²SCAN+rVV10, with no atom moved, in B3LYP, which has 20% exact exchange at every range, with parameters fitted to molecules."], "in_general": "Bands and any moments are made self-consistent in the hybrid from the ground state's magnetic order, with atoms held and without spin–orbit coupling. The less a crystal screens, the more exact exchange it needs. In our tests against 125 nonmagnetic solids' measured gaps, HSE06 was mostly nearer where PBE0 gave under 5 eV, which averaged 0.5 too wide. PBE0 was nearer above. Beyond 6.5 eV both fell short. The DFT code gives the levels and the moments, and our own scripts find the band edges among them.", "caveats": ["In the real crystal, the H of each of the shortest hydrogen bonds lies in one of two places at random. Here it lies midway between them."]}, "notes": ["The DFT code calculated the crystal as relaxed in r²SCAN+rVV10, with no atom moved, in B3LYP, which has 20% exact exchange at every range, with parameters fitted to molecules."], "values": {"band_gap_by_B3LYP_in_eV": 6.43}, "structure": {"cell": {"a": 15.927, "b": 6.075, "c": 6.246}, "sites": [["K", "4c", 0, 0.1815, 0.25], ["H", "4c", 0, 0.62, 0.25], ["H", "8d", 0.1751, 0.0649, 0.5356], ["Se", "8d", 0.1505, 0.3208, 0.7971], ["O", "8d", 0.0638, 0.3894, 0.6443], ["O", "8d", 0.1124, 0.1091, 0.9359], ["O", "8d", 0.2103, 0.1889, 0.5973]], "relaxed_in": "r²SCAN+rVV10", "starting_structure": "a calculated one from the Materials Project"}, "notes_on_the_results": {"notes": ["Band gap (B3LYP): 6.43 eV, direct, at Γ. r²SCAN+rVV10's own gap is 5.02 eV, and direct."]}, "run_times": {"this_calculation": ["B3LYP single point with band energies (48 atoms, 12 k-points, bands at 6 k-points): 55 s on 16 vCPUs (Intel Xeon)."]}}